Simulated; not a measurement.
{"stack_from_the_bottom_up": "Cu(111) | Zr-terminated Zr4Al3(10-10)", "subject": "The electrical resistance and the adhesion of a clean, sharp join of two conductors, as at the floor of a via in a chip's wiring.", "series": ["Sharp joins with Cu(111) (what changes is the other conductor, and with it the match of the lattices)", "Sharp joins with Zr-terminated Zr4Al3(10-10) (what changes is the other conductor, and with it the match of the lattices)"], "method": {"structure": "Plane-wave PAW r²SCAN in our DFT code, at 0 K, with a smooth cutoff centred on 450 eV and no spin–orbit coupling. The slab has 123 atoms and 85 Å², with vacuum beyond it and a dipole correction. Its crystals share one plane lattice, at which each bulk was relaxed along the normal. Each lead's outer planes keep that bulk's spacing, and the upper ones move as one block. The rest was relaxed with 10 k-points in the plane and 0.2 eV of Gaussian smearing, with spin. The candidate forms were ranked without spin, and only the lowest few were tried with it.", "search": "The learned potentials PET-MAD-XS and PET-MAD proposed forms, in 450 relaxations and short anneals. Those varied each crystal's translation and twin, and the number of each lead's atoms at its face (by whole formula units), which come from or go to its bulk. 2 of 2 independent searches ended within 0.01 J/m² of PET-MAD's lowest. r²SCAN relaxed 6 forms, and the lowest that kept both leads' crystals whole is given. The faces, their terminations and orientation, and the repeat were chosen, and not searched. The interfaces were kept sharp, so mixing and reaction weren't tried.", "resistance": "Landauer transmission at zero bias between two semi-infinite perfect crystals, from plane-wave PAW DFT in our DFT code, in r²SCAN, PBEsol and LAK (the meta-GGA of Lebeda, Aschebrock and Kümmel), all on one structure. The junction's potential comes from a slab of 252 atoms, with about 15 Å or more of each crystal, k-points that span 38 Å or more, a Gaussian smearing of 0.1 eV and no search for lower electronic states. Each crystal's potential comes from a bulk run of its own. The plane waves fade out smoothly around 450 eV in r²SCAN, 360 eV in PBEsol and 570 eV in LAK. The conductance per area, G, is averaged over the electrons' energies at 300 K, with the atoms at rest, and is summed over 72 inequivalent k-points in r²SCAN, on a fixed mesh of 14×10. With G₁ and G₂ the perfect crystals' ballistic conductances, the specific resistance is 1/G − (1/G₁ + 1/G₂)/2, a formula that takes the arriving electrons' directions to be randomised. 1 fΩ m² is 10⁻¹⁵ Ω m².", "adhesion": "The work of adhesion parts two materials. A bare lead is left with a perfect, pure face, for which any atoms come from or go to its bulk. Each half keeps the stack's plane lattice, and was shaken and relaxed by r²SCAN, with no search for reconstructions. The energies are single points with 20 k-points and 0.15 eV of smearing, extrapolated to none, each with a search for lower electronic states, which tries other magnetic orders in r²SCAN only. PBEsol and RPBE use r²SCAN's structures, scaled evenly to their own mean volume of the two leads."}, "checks_and_errors": {"resistance": "This method missed its lab check. On sharp joins of 27 pairs of elemental metals, the main method differed from the resistances measured in cold, mostly sputtered multilayers by a factor of 1.8 on average, with 16 too high, and several off by over threefold. A magnet counted by a quarter of the sum of its two spins' resistances. Without the 4 pairs that mix most in those samples the mean factor was 1.6. Where two pairs' measurements differ by over 75%, it ordered them rightly 83% of the time. Through a layer of h-BN it was many orders of magnitude under the one measurement, whose transferred sheet may not have been in clean contact. We found no usable measurement for a conducting liner, a residue or a compound's join. As a second code, SIESTA with TBtrans repeated 88 of our smaller junctions in PBEsol, on the same structures and by the same formula. Of those, 53 had a liner or residue, and 81 were drawn at random. It gave no result on 2 more. It hadn't finished 2 more. Our DFT code's whole resistance differed from SIESTA's by a median 1.9%, and by at most 17%.", "adhesion": "Works of adhesion missed our lab check, on 12 similar pairs, nearly all with Cu. Clean cells at 0 K differed from the measurements, most of which were made hot, by 99% of their size on average (10 too high).", "our_tests_of_these_stacks": "In 12 stacks, longer leads with refined k-points moved the resistance by under 4%, but by 9% through graphene. In eight, denser k-points moved the work by under 1%. Relaxing 4 Å more of each lead moved the work by up to 3%, and the resistance by up to 4% in six joins and by 5, 9 and 21% through three crystalline films. In 12 joins drawn at random, a search of twice the effort from another seed found a form over 0.01 J/m² lower once, by 0.02 J/m². Another orientation can change both values far more. ", "limits": "A real join is often rough, mixed or contaminated. A small repeat has no widely spaced misfit dislocations, and fixes the crystals' orientation and strain."}, "layers_in_r²SCAN": {"lower Cu": {"crystal": "fcc", "surface_cells": 15, "principal_strains_in_the_plane_percent": [2.5, 0.4], "strain_along_the_normal_percent": -1.0}, "upper Zr4Al3": {"crystal": "space group P6/mmm", "surface_cells": 3, "principal_strains_in_the_plane_percent": [-0.4, -2.4], "strain_along_the_normal_percent": 0.6, "least_angle_between_its_closest_rows_and_those_of_the_crystal_below_deg": 16}, "atoms_added_to_the_lower_and_the_upper_lead's_perfect_face": [-6, 0]}, "resistance": {"by_method": {"r²SCAN": {"specific_resistance_fOhm_m2": 2.58, "conductance_per_fOhm_m2": 0.2249, "perfect_crystal's_ballistic_conductance_per_fOhm_m2": {"lower Cu": 1.11, "upper Zr4Al3": 0.354}, "percent_of_channels_reflected": {"lower Cu": 79.8, "upper Zr4Al3": 36.4}, "percent_that_must_reflect_for_want_of_a_channel_at_the_same_wavevector_of_this_cell": {"lower Cu": 68.0, "upper Zr4Al3": 1.0}, "change_in_the_resistance_on_every_other_k_point_percent": 0.4}, "PBEsol": {"specific_resistance_fOhm_m2": 2.5, "conductance_per_fOhm_m2": 0.235, "perfect_crystal's_ballistic_conductance_per_fOhm_m2": {"lower Cu": 1.11, "upper Zr4Al3": 0.383}, "percent_of_channels_reflected": {"lower Cu": 78.9, "upper Zr4Al3": 38.7}, "percent_that_must_reflect_for_want_of_a_channel_at_the_same_wavevector_of_this_cell": {"lower Cu": 66.0, "upper Zr4Al3": 0.0}, "change_in_the_resistance_on_every_other_k_point_percent": 1.0}, "LAK": {"specific_resistance_fOhm_m2": 2.74, "conductance_per_fOhm_m2": 0.2113, "perfect_crystal's_ballistic_conductance_per_fOhm_m2": {"lower Cu": 1.11, "upper Zr4Al3": 0.324}, "percent_of_channels_reflected": {"lower Cu": 81.0, "upper Zr4Al3": 34.8}, "percent_that_must_reflect_for_want_of_a_channel_at_the_same_wavevector_of_this_cell": {"lower Cu": 71.0, "upper Zr4Al3": 0.0}, "change_in_the_resistance_on_every_other_k_point_percent": 0.9}}, "range_across_methods_as_percent_of_their_mean": 9.1, "what_it_adds_to_a_via_of_10_by_10_nm_in_r²SCAN_ohm": 25.8, "specific_resistance_if_the_join_scattered_every_electron_at_random_from_r²SCAN's_leads_fOhm_m2": 1.86}, "adhesion": {"lower Cu | upper Zr4Al3": {"work_of_adhesion_J_m2": {"r²SCAN": 2.89, "PBEsol": 3.02, "RPBE": 2.31}, "work_functions_of_the_parted_faces_in_r²SCAN_eV": {"lower half": 4.79, "upper half": 3.37}}}, "bonds_and_charges_in_r²SCAN": {"lower Cu | upper Zr4Al3": {"spacing_of_the_two_first_layers_A": 0.8, "their_ranges_of_heights_A": [0.39, 0.05], "pairs_of_the_two_materials": {"Cu-Al": {"shortest_A": 2.37, "within_3.04_A": {"per_nm2": 21.1, "mean_A": 2.53}}, "Cu-Zr": {"shortest_A": 2.76, "within_3.32_A": {"per_nm2": 35.1, "mean_A": 2.97}}}, "atoms_at_the_interface": {"lower Cu": {"Cu": {"atoms": 9, "mean_hirshfeld_moment_muB": 0.0}}, "upper Zr4Al3": {"Zr": {"atoms": 3, "mean_hirshfeld_moment_muB": 0.0}}}}, "the leads' deeper relaxed planes": {"lower Cu": {"Cu": {"atoms": 30, "mean_hirshfeld_moment_muB": 0.0}}, "upper Zr4Al3": {"Zr": {"atoms": 12, "mean_hirshfeld_moment_muB": 0.0}, "Al": {"atoms": 9, "mean_hirshfeld_moment_muB": 0.0}}}}, "notes": ["r²SCAN found moments of up to 0.7 μB in the stack and 0.8 μB in the upper half, counting the slab's far faces.", "RPBE found moments of up to 0.4 μB in the stack and 0.5 μB in the upper half, counting the slab's far faces."], "structure": {"about": "The relaxed slab. Its first 30 atoms and its next 24 are perfect crystal, which the lower and the upper lead continue.", "cell_A": [[7.6198, 0.0, 0.0], [-3.8747, 11.2146, 0.0], [0.0, 0.0, 34.0]], "atoms_A": [["Cu", 2.549, 3.083, 8.543], ["Cu", 1.266, 5.326, 8.543], ["Cu", -0.017, 7.569, 8.543], ["Cu", -1.3, 9.812, 8.543], ["Cu", 1.292, 0.84, 8.543], ["Cu", 0.009, 3.083, 8.543], ["Cu", -1.274, 5.326, 8.543], ["Cu", -2.557, 7.569, 8.543], ["Cu", 3.78, 9.812, 8.543], ["Cu", 6.372, 0.84, 8.543], ["Cu", 5.089, 3.083, 8.543], ["Cu", 3.806, 5.326, 8.543], ["Cu", 2.523, 7.569, 8.543], ["Cu", 1.24, 9.812, 8.543], ["Cu", 3.832, 0.84, 8.543], ["Cu", 1.281, 3.854, 6.5], ["Cu", -0.002, 6.097, 6.5], ["Cu", -1.285, 8.34, 6.5], ["Cu", -2.568, 10.583, 6.5], ["Cu", 0.024, 1.611, 6.5], ["Cu", -1.259, 3.854, 6.5], ["Cu", 5.078, 6.097, 6.5], ["Cu", 3.795, 8.34, 6.5], ["Cu", 2.512, 10.583, 6.5], ["Cu", 5.104, 1.611, 6.5], ["Cu", 3.821, 3.854, 6.5], ["Cu", 2.538, 6.097, 6.5], ["Cu", 1.255, 8.34, 6.5], ["Cu", -0.028, 10.583, 6.5], ["Cu", 2.564, 1.611, 6.5], ["Zr", -0.159, 7.061, 21.973], ["Zr", 3.672, 3.323, 21.973], ["Zr", 3.629, 10.799, 21.973], ["Zr", -1.163, 9.821, 23.55], ["Zr", 2.669, 6.083, 23.55], ["Zr", 6.5, 2.345, 23.55], ["Zr", 4.633, 8.039, 23.55], ["Zr", 0.844, 4.301, 23.55], ["Zr", 4.676, 0.562, 23.55], ["Al", 1.735, 8.93, 23.55], ["Al", 5.566, 5.192, 23.55], ["Al", 1.778, 1.454, 23.55], ["Zr", -0.159, 7.061, 25.128], ["Zr", 3.672, 3.323, 25.128], ["Zr", 3.629, 10.799, 25.128], ["Al", 0.777, 9.864, 25.921], ["Al", 4.609, 6.126, 25.921], ["Al", 0.82, 2.388, 25.921], ["Al", 2.693, 7.995, 25.921], ["Al", -1.095, 4.257, 25.921], ["Al", 2.736, 0.519, 25.921], ["Zr", 1.757, 5.192, 26.714], ["Zr", 5.588, 1.454, 26.714], ["Zr", -2.075, 8.93, 26.714], ["Cu", 5.19, 1.645, 12.663], ["Cu", 3.914, 3.887, 12.709], ["Cu", 2.339, 5.965, 12.505], ["Cu", 1.047, 8.078, 12.477], ["Cu", 0.032, 10.434, 12.634], ["Cu", 2.807, 1.485, 12.51], ["Cu", 1.441, 3.62, 12.623], ["Cu", -0.156, 5.941, 12.737], ["Cu", -1.383, 8.281, 12.761], ["Cu", -2.564, 10.55, 12.766], ["Cu", 0.065, 1.522, 12.587], ["Cu", -1.147, 3.729, 12.597], ["Cu", 4.843, 6.245, 12.603], ["Cu", 3.539, 8.385, 12.706], ["Cu", 2.508, 10.645, 12.659], ["Cu", 3.882, 2.356, 10.558], ["Cu", 2.58, 4.525, 10.554], ["Cu", 1.198, 6.757, 10.501], ["Cu", -0.102, 9.039, 10.559], ["Cu", 2.55, 0.025, 10.58], ["Cu", 1.325, 2.273, 10.553], ["Cu", 0.051, 4.538, 10.599], ["Cu", -1.312, 6.81, 10.628], ["Cu", -2.625, 9.027, 10.651], ["Cu", 0.029, 0.045, 10.585], ["Cu", 6.398, 2.308, 10.559], ["Cu", 5.12, 4.595, 10.603], ["Cu", 3.726, 6.837, 10.56], ["Cu", 2.439, 9.067, 10.585], ["Cu", 5.085, 0.102, 10.597], ["Zr", 3.634, 10.795, 15.418], ["Zr", -0.132, 7.083, 15.406], ["Zr", 3.662, 3.27, 15.457], ["Al", 0.811, 2.411, 16.48], ["Al", 0.759, 9.853, 16.491], ["Al", 4.666, 6.095, 16.467], ["Al", 2.71, 0.538, 16.411], ["Al", 2.697, 8.004, 16.345], ["Al", -1.096, 4.256, 16.498], ["Zr", -2.077, 8.928, 17.258], ["Zr", 1.767, 5.2, 17.259], ["Zr", 5.582, 1.447, 17.263], ["Zr", 0.787, 0.467, 18.781], ["Zr", 0.756, 7.943, 18.76], ["Zr", 4.58, 4.206, 18.796], ["Zr", 2.725, 9.908, 18.763], ["Zr", -1.062, 6.178, 18.8], ["Zr", 2.764, 2.436, 18.768], ["Al", -0.19, 10.803, 18.802], ["Al", 3.651, 7.064, 18.784], ["Al", -0.137, 3.323, 18.817], ["Zr", -2.075, 8.929, 20.371], ["Zr", 1.759, 5.195, 20.373], ["Zr", 5.587, 1.45, 20.374], ["Al", 2.735, 0.521, 21.169], ["Al", 2.691, 7.998, 21.163], ["Al", -1.098, 4.259, 21.175], ["Al", 0.779, 9.859, 21.162], ["Al", 4.609, 6.127, 21.167], ["Al", 0.826, 2.385, 21.171], ["Cu", -1.152, 9.822, 14.746], ["Cu", 2.887, 5.957, 14.766], ["Cu", 6.505, 2.365, 14.734], ["Cu", 4.694, 0.483, 14.729], ["Cu", 4.762, 7.911, 14.747], ["Cu", 0.719, 4.432, 14.742], ["Cu", 1.627, 9.198, 14.379], ["Cu", 5.642, 5.043, 14.406], ["Cu", 1.574, 1.529, 14.419]]}, "run_times": ["r²SCAN relaxation of a bulk crystal, in our DFT code (1 atoms): 5 s on 8 vCPUs (AMD EPYC).", "r²SCAN relaxation of a bulk crystal, in our DFT code (7 atoms): 24 s on 16 vCPUs (Intel Xeon).", "r²SCAN relaxation of the bulk crystals on their common plane lattice, in our DFT code (7 atoms): 55 s on 16 vCPUs (AMD EPYC).", "search for the stack's forms with the learned potentials PET-MAD-XS and PET-MAD, 2 runs (123 atoms): 655 to 691 s each on 16 vCPUs (AMD EPYC).", "r²SCAN relaxation of the stack, in our DFT code, 6 runs (123 to 126 atoms): 254 to 1,074 s each on 16 vCPUs (AMD EPYC, Intel Xeon).", "r²SCAN single point of a strained bulk crystal, in our DFT code (1 atoms): 61 s on 16 vCPUs (Intel Xeon).", "r²SCAN single point, in our DFT code, 2 runs (123 atoms): 120 to 164 s each on one H100.", "r²SCAN relaxation of the stack, in our DFT code (123 atoms): 27 s on one H100.", "r²SCAN relaxation of one of the parted halves, in our DFT code, 3 runs (54 to 75 atoms): 72 to 176 s each on 16 vCPUs (Intel Xeon, Intel Xeon 6975P-C).", "r²SCAN single point, in our DFT code, 3 runs (54 to 75 atoms): 835 to 2,794 s each on 16 vCPUs (AMD EPYC, Intel Xeon).", "PBEsol relaxation of a bulk crystal, in our DFT code (1 atoms): 5 s on 8 vCPUs (AMD EPYC).", "PBEsol relaxation of a bulk crystal, in our DFT code (7 atoms): 34 s on 16 vCPUs (Intel Xeon).", "PBEsol single point, in our DFT code, 2 runs (54 to 75 atoms): 271 to 706 s each on 16 vCPUs (Intel Xeon, Intel Xeon 6975P-C).", "RPBE relaxation of a bulk crystal, in our DFT code (1 atoms): 5 s on 8 vCPUs (AMD EPYC).", "RPBE relaxation of a bulk crystal, in our DFT code (7 atoms): 12 s on 16 vCPUs (AMD EPYC).", "RPBE single point, in our DFT code, 2 runs (54 to 75 atoms): 517 to 2,221 s each on 16 vCPUs (Intel Xeon).", "PBEsol single point, in our DFT code (123 atoms): 312 s on 32 vCPUs (AMD EPYC).", "RPBE single point, in our DFT code (123 atoms): 2,541 s on 32 vCPUs (Intel Xeon).", "PBEsol single point of a strained bulk crystal, in our DFT code (1 atoms): 82 s on 16 vCPUs (AMD EPYC 9755).", "RPBE single point of a strained bulk crystal, in our DFT code (1 atoms): 67 s on 16 vCPUs (Intel Xeon).", "r²SCAN transmission in our DFT code (252 atoms): 136 s on one H100.", "PBEsol transmission in our DFT code (252 atoms): 116 s on one H100.", "LAK transmission in our DFT code (252 atoms): 195 s on one H100."]}